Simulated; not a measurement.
{"formula": "CoBe5", "space_group": "F-43m", "property": "magnetic ground state among collinear orders", "method": {"name": "r²SCAN", "program": "dft", "known_error": "On metals of V to Ni other than oxides and halides in our tests, it told rightly whether a magnet has a net moment or is an antiferromagnet in 82 of 96, made strong magnets' net moments 14% too large on average, and gave moments to 13 of 22 that have no magnetic order. Its competing phases and elements may have used one too. Put on one zero, their energies agreed within 0.13 meV per atom in nine of ten, but about one magnetic run in fifty ended in another state."}, "notes": ["The moments are spins alone, and a site's is that within a sphere whose radius is about 0.4 of its atom's shortest bond.", "Moments that are too large can reverse the polarisation's sign, as they do in iron.", "r²SCAN puts the magnetic metals Cr, Fe and Co too low in energy beside many of their compounds, so one that has been made can seem unstable, most of all where that element is among its competing phases.", "In our tests r²SCAN made most magnetic metals' net moments too large, a few by over half. A weak moment can be several times too large, and even a large one may not be real."], "caution": "Some of these results are doubtful; see the notes after them.", "structure": {"cell": {"a": 5.763}, "sites": [["Co", "4a", 0, 0, 0], ["Be", "4c", 0.25, 0.25, 0.25], ["Be", "16e", 0.6257, 0.6257, 0.6257]], "relaxed_in": "r²SCAN", "starting_structure": "a calculated one from the Materials Project"}, "values": {"magnetic_order": "ferromagnetic", "kind_of_order_is_decided_in_this_method": false, "net_moment_μB_per_formula_unit": 0.14, "magnetisation_T": 0.033, "site_moments_μB": {"Co": 0.13}, "spin_polarisation_at_fermi_level_percent": -19, "list_of_orders": [{"order": "parallel spins", "energy_meV_per_magnetic_atom": 0}, {"order": "spins opposed in 2/3 of the Co–Co pairs at 4.07 Å (0.3 μB on Co)", "energy_meV_per_magnetic_atom": 0.1}, {"order": "no moments", "energy_meV_per_magnetic_atom": 1.0}]}, "ground_state": {"method": "r²SCAN", "program": "dft", "energy_above_hull_meV_per_atom": 10}, "notes_on_the_results": {"notes": ["By their coarse meshes of k-points, the list's energies can be several meV off.", "The polarisation is averaged over about 0.1 eV, and is negative since it favours the minority spin.", "The magnetic order is undecided, since the lowest states are too close to rank with confidence. The values are for one of them. DFT often gives a metal weak moments that the real one lacks, so this one's may not be real.", "This is the lowest state found from four collinear starts. The list's distances and energies, per Co, are from rougher runs with fewer k-points, on the structure relaxed from parallel spins. With the full k-points, and relaxed only where that promised a gain, the best other state lies 0.2 meV per Co higher."]}}